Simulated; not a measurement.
{"formula": "HfTiSnC", "space_group": "P-3m1", "property": "relaxed structure and formation energy", "method": {"name": "r²SCAN", "program": "dft", "known_error": "On alloys and other crystals with few anions or none in our tests, it missed measured formation enthalpies by 0.05 eV per atom and volumes by 1.5% on average. Its competing phases and elements may have used any of our builds. Put on one zero, their energies agreed within 0.13 meV per atom in nine of ten, but about one magnetic run in fifty ended in another state."}, "notes": ["A learned potential took the relaxation's first steps, and DFT finished it. No distortion of lower symmetry was looked for, except any that an order of spins or orbitals brings, so the crystal may be unstable against one.", "The values with spin–orbit coupling rest on a further run, with no atom moved. All the others leave it out.", "The hull is built from a list of measured and predicted phases of these elements, in the same method. Most of those were relaxed by a learned potential and then loosely by DFT, which in a few left the potential's cell as it was.", "In our tests the cohesive energies of 22 transition metals missed by 0.4 eV per atom on average, and a compound carries its elements' errors in proportion.", "The states at the Fermi level are averaged over about 0.1 eV.", "A label such as C1 counts that element's sites, in the structure's order.", "Our list of phases has no other structure of this formula, so none was compared.", "r²SCAN puts grey tin, the reference for Sn, about 0.1 eV per atom too far below white tin, the metal (against the real difference in Mehl et al., arXiv:2010.07168). So a metal's formation energy can be about 0.1 eV too high for each Sn atom, as our fit to measured intermetallics also finds, with a wide scatter. That changes its energy above the hull only where elemental Sn is a competing phase."], "structure": {"cell": {"a": 3.249, "c": 14.115}, "sites": [["Hf", "2d", "1/3", "2/3", 0.0888], ["Ti", "2d", "1/3", "2/3", 0.423], ["Sn", "2d", "1/3", "2/3", 0.7392], ["C", "1a", 0, 0, 0], ["C", "1b", 0, 0, 0.5]], "relaxed_in": "r²SCAN", "before_relaxation": {"source": "a calculated one from the Open Quantum Materials Database", "space_group": "P-3m1", "cell": {"a": 3.257, "c": 14.184}, "sites": [["Hf", "2d", "1/3", "2/3", 0.0885], ["Ti", "2d", "1/3", "2/3", 0.4236], ["Sn", "2d", "1/3", "2/3", 0.7386], ["C", "1a", 0, 0, 0], ["C", "1b", 0, 0, 0.5]]}}, "values": {"formation_energy_eV_per_atom": -0.797, "energy_above_hull_meV_per_atom": 20, "cohesive_energy_eV_per_atom": 6.28, "band_gap_eV": 0.0, "states_at_fermi_level_per_eV_per_atom": 0.47, "unenhanced_sommerfeld_coefficient_mJ_per_K2_per_mol_of_atoms": 1.11, "density_g_per_cm3": 9.19, "volume_Å3_per_atom": 16.13, "magnetic_order": "none", "formation_energy_with_spin_orbit_eV_per_atom": -0.798, "band_gap_with_spin_orbit_eV": 0.0, "states_at_fermi_level_with_spin_orbit_per_eV_per_atom": 0.47, "dimensions_of_bonding": 3, "is_polar": false, "nearest_neighbours_Å": {"Ti–C": 2.17, "Hf–C": 2.26, "Ti–Sn": 2.96}, "neighbours": {"Hf": "3 C at 2.26 Å, 3 Sn at 3.07 Å and 9 Hf (3 at 3.13 and 6 at 3.25 Å)", "Ti": "3 C at 2.17 Å, 9 Ti (3 at 2.87 and 6 at 3.25 Å) and 3 Sn at 2.96 Å", "Sn": "3 Ti at 2.96 Å, 3 Hf at 3.07 Å and 6 Sn at 3.25 Å [anticuboctahedron]", "C1": "6 Hf at 2.26 Å [CHf₆ octahedron]", "C2": "6 Ti at 2.17 Å [CTi₆ octahedron, angles 83 to 97°]"}, "lowest_mixture_of_other_formulas": [{"formula": "Hf2SnC", "space_group": "P6_3/mmc", "share_of_atoms": 0.5, "formation_energy_eV_per_atom": -0.833, "structure_is_from": "the Materials Project"}, {"formula": "Ti2SnC", "space_group": "P6_3/mmc", "share_of_atoms": 0.5, "formation_energy_eV_per_atom": -0.8, "structure_is_from": "the Materials Project"}], "energy_above_that_mixture_meV_per_atom": 20}, "notes_on_the_results": {"notes": ["Through its 3 C, Hf shares edges with 3 Hf, and corners with 9 Hf (Hf–C–Hf 92 to 180°). Through its 3 C, Ti shares edges with 3 Ti, and corners with 9 Ti (Ti–C–Ti 97 to 180°). That count leaves out Sn.", "The formation energy is relative to hcp Hf, ω-Ti (lower in r²SCAN than its usual form), grey Sn and graphite.", "No lower state came from starting with parallel or opposed spins."]}, "run_times": {"relaxation_and_ground_state": ["The learned potential PET-MAD, first guess at the structure, which DFT may not use (8 atoms): 14 s on 4 vCPUs (AMD EPYC).", "r²SCAN single point, 8 runs: from 12 s (8 atoms, 288 k-points, light settings) to 36 s (8 atoms, 288 k-points, spin-polarised, light settings) on 4 vCPUs (Intel Xeon), summing to 3.0 min.", "r²SCAN single point, 2 runs (16 atoms, 144 k-points, spin-polarised, light settings): 9 to 13 s each on 16 vCPUs (AMD EPYC).", "r²SCAN relaxation (8 atoms, 288 k-points, 6 steps): 21 s on 4 vCPUs (Intel Xeon).", "r²SCAN relaxation (8 atoms, 900 k-points, 4 steps): 11 s on 16 vCPUs (AMD EPYC).", "r²SCAN single point with band energies (8 atoms, 432 k-points, bands at 221 k-points): 4 s on 16 vCPUs (AMD EPYC).", "r²SCAN single point with density of states (8 atoms, 162 k-points, 1,296-point k-mesh for the density of states): 24 s on 4 vCPUs (Intel Xeon).", "r²SCAN+SOC single point with density of states (8 atoms, 162 k-points, 1,296-point k-mesh for the density of states): 18 s on 16 vCPUs (Intel Xeon).", "Together these used 31 vCPU-minutes."]}}